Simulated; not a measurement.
{"formula": "Mn2N", "space_group": "Pbcn", "property": "dilute substitutional solute", "of": {"solute": "Al"}, "method": {"name": "r²SCAN supercell, relaxed in a fixed cell and corrected for its strain", "program": "dft", "known_error": "In pure non-magnetic metals, plain r²SCAN missed 22 measured heats of solution by 0.13 eV on average and up to 0.5, 32 changes of volume by 0.6 Å³ and up to 3.8, with transition metals' the worst, and 18 bindings with a vacancy by 0.07 eV and up to 0.2, and all three heats at saturation were 0.3 to 0.7 eV too high; no compound was checked; no magnet was checked in this functional."}, "notes": ["One atom of Al took the place of one of Mn or N in an antiferromagnetic supercell of 96 atoms that repeats every 10.9 Å, and the atoms were relaxed in the fixed cell. Each of three unlike sites was calculated.", "The remaining notes are on the crystal's structure and ground state.", "r²SCAN can give a metal moments that are too large, or that the real one lacks, and can choose the wrong order.", "r²SCAN's large moments on Mn made several metals' volumes over 5% too large in our tests."], "caution": "The crystal's structure or ground state is in some doubt; see the notes after the results.", "values": {"replaces": "Mn", "heat_of_solution_from_its_element_eV": 0.01, "chemical_potential_of_the_replaced_atom_for_that_heat_from_its_element_eV": -0.04, "heat_of_solution_at_saturation_eV": 1.87, "change_of_volume_Å3_per_solute_atom": 0.1}, "structure": {"cell": {"a": 4.641, "b": 5.756, "c": 4.984}, "sites": [["Mn", "8d", 0.2473, 0.1255, 0.0874], ["N", "4c", 0, 0.3705, 0.25]], "relaxed_in": "r²SCAN", "starting_structure": "a calculated one from the Materials Project"}, "ground_state": {"method": "r²SCAN", "program": "dft", "energy_above_hull_meV_per_atom": 38, "magnetic_order": "antiferromagnetic"}, "notes_on_the_results": {"notes": ["Its heat of solution on Mn is 0.01 eV, counted from fcc Al (space group Fm-3m). By these energies the host lies above a mixture of other phases, and so can't grow in equilibrium. The conditions that those would set stand in for its growth, with a chemical potential, counted from the element at 0 K, of −0.04 eV for Mn. The heat would be 0.17 eV on Mn and 2.68 eV on N. At saturation the heat on Mn is 1.87 eV, with chemical potentials, counted from the elements at 0 K, of −1.85 eV for Al and −0.04 eV for Mn, in equilibrium with solid Mn₃N₂ from the Materials Project, solid Mn₄N from the Materials Project and solid AlN from the Materials Project. The higher the heat at saturation, the less dissolves. The host lies 38 meV per atom above its competing phases of other formulas, and is taken as level with them for the chemical potentials, which is a convention: setting them by the host and some of those phases could move a heat by many times that much.", "With the Al on Mn, relaxing moves the nearest atoms: 3 N by 0.12 Å inwards on average. The Al ends 0.13 Å off the site, and as nearest neighbours has 3 N at 1.93 Å. By the cell's stress and the host's bulk modulus, each atom of Al would hardly change the crystal's volume, by 0.1 Å³. The Al itself has next to no moment. The cell has a net moment of 3.92 μB.", "On Mn the Al would change the volume by +0.4 Å³, and has 3 N at 1.92 to 1.96 Å. On N it would change the volume by +14.2 Å³, ends 0.99 Å off the site, and has 4 Mn at 2.25 to 2.63 Å.", "No site between the atoms was calculated. Each cell was relaxed again after the Al had been pushed 0.3 Å off its place, so that no symmetry could hold it. That gained no more than 0.02 eV. A lower form may still have been missed. Zero-point motion and the entropy of vibrations are left out.", "The remaining notes are on the crystal's structure and ground state.", "Another structure of this formula, one built by analogy in space group P4_2/mnm, lies 33 meV per atom below the crystal.", "A non-collinear magnetic order, of which none was calculated, is likely to be lower.", "In its magnetic order, a distortion strains the crystal by up to 0.2% and shifts atoms by up to 0.04 Å, which is averaged out in the structure that is given."]}, "run_times": {"this_property": ["Choice of a supercell: 2 s on 16 vCPUs (Intel Xeon).", "r²SCAN single point (24 atoms, 600 k-points, spin-polarised): 42 s on 16 vCPUs (AMD EPYC).", "r²SCAN single point, 2 runs (24 atoms, 600 k-points, spin-polarised): 4 s each on one H100 GPU.", "r²SCAN single point, 3 runs (96 atoms, 150 k-points, spin-polarised): 7.1 to 11 min each on 32 vCPUs, summing to 28 min.", "r²SCAN relaxation in a fixed cell, 9 runs (96 atoms, 16 k-points, spin-polarised): from 3.2 min (5 steps) to 10 min (11 steps) on 16 vCPUs (AMD EPYC), summing to 45 min.", "Together these used 27 vCPU-hours and 9 s of an H100.", "Its runs, timed or not, include those on the perfect crystal, but not any shared ones behind its elements' energies and its competing phases."]}}